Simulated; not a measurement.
{"formula": "Ag3In4", "space_group": "P-3", "property": "plasma frequency and Fermi velocity", "method": {"name": "r²SCAN", "program": "The DFT code and BoltzTraP2 26.3.1", "known_error": "In our tests on 28 metals, its plasma frequencies missed the measured ones by 13% in the median and were mostly too high, most of all in the magnets Fe and FeSn, at 1.7 and 2.6 times the measured."}, "notes": ["BoltzTraP2 interpolated the bands from 5558 irreducible k-points. The sums over the Fermi surface are at 300 K, without spin–orbit coupling. The plasma frequency is Drude's, unscreened. All electrons are taken to have one mean free path λ, which isn't calculated. Correlations that make electrons heavier are left out."], "values": {"plasma_frequency_eV": 5.19, "rms_fermi_velocity_1e5_m_per_s": 8.71, "resistivity_times_mean_free_path_1e-16_ohm_m2": 17.1, "lowest_plasma_frequency_eV": 4.85, "highest_plasma_frequency_eV": 5.82, "resistivity_times_mean_free_path_along_best_axis_1e-16_ohm_m2": 13.9, "resistivity_times_mean_free_path_along_worst_axis_1e-16_ohm_m2": 19.3}, "structure": {"cell": {"a": 12.174, "c": 3.592}, "sites": [["Ag", "1a", 0, 0, 0], ["Ag", "2d", "1/3", "2/3", 0.2861], ["Ag", "6g", 0.1276, 0.4217, 0.2663], ["In", "6g", 0.0254, 0.7877, 0.2452], ["In", "6g", 0.127, 0.6246, 0.7803]], "relaxed_in": "r²SCAN", "starting_structure": "a calculated one from the Alexandria database"}, "ground_state": {"method": "r²SCAN", "program": "dft", "energy_above_hull_meV_per_atom": 63, "magnetic_order": "none"}, "notes_on_the_results": {"notes": ["The plasma frequency is 4.85 eV in the ab plane and 5.82 along c, with a root mean square of 5.19. On their own k-mesh, these sums have 0.30 states per eV and atom at the Fermi level.", "The resistivity times λ is 19.3 × 10⁻¹⁶ Ω m² in the ab plane and 13.9 along c, with a harmonic mean of 17.1."]}, "run_times": {"this_property": ["r²SCAN single point with band energies, 21 runs (21 atoms, 144 k-points): from 14 s (bands at 88 k-points) to 4.4 min (bands at 623 k-points) on 16 vCPUs, summing to 39 min.", "BoltzTraP2, band interpolation and Boltzmann transport, 5 runs (21 atoms, 11 bands): from 10 s (88 irreducible k-points) to 28 s (1,868 irreducible k-points) on 4 vCPUs (AMD EPYC), summing to 76 s.", "BoltzTraP2, band interpolation and Boltzmann transport (21 atoms, 11 bands, 5,558 irreducible k-points): 97 s on 32 vCPUs (Intel Xeon).", "Together these used 11 vCPU-hours."]}}